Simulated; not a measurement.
{"formula": "Mg2Ni6B", "space_group": "Fm-3m", "property": "magnetic moments under pressure", "method": {"name": "r²SCAN, from cells of slightly less and more volume with the shape and atoms relaxed, at 0 K", "program": "dft", "known_error": "In our tests of r²SCAN on three strongly magnetic metals, the net moment's fall with pressure was within 12% of the measured one in two of them, but three times too small in YFe₂, and in 29 crystals whose d ln m/d ln V was 1 or more, another meta-GGA found no magnetic order in half, and typically differed by a factor of two in the rest."}, "caution": "The crystal's structure or ground state is in some doubt; see the notes after the results.", "structure": {"cell": {"a": 7.384}, "sites": [["Mg", "8c", 0.25, 0.25, 0.25], ["Ni", "24e", 0.2618, 0, 0], ["B", "4a", 0, 0, 0]], "relaxed_in": "r²SCAN", "starting_structure": "a calculated one from the Alexandria database"}, "values": {"log_moment_slope_with_log_volume": 0.71, "hydrostatic_bulk_modulus_GPa": 166}, "ground_state": {"method": "r²SCAN", "program": "dft", "energy_above_hull_meV_per_atom": 8, "magnetic_order": "ferromagnetic", "kind_of_order_is_decided_in_this_method": false}, "notes_on_the_results": {"notes": ["With 2% less and more volume (steps of 0.02 in ln V), and the shape and atoms relaxed, in the same magnetic order, the pressure changes by +3.47 and −3.17 GPa, which is a bulk modulus of 166 GPa.", "The integral of the spin density's size, which is 0.10 μB per atom, changes by −1.42% when squeezed and by +1.44% when stretched, so d ln m/d ln V is 0.71. The net moment changes by −0.003 and +0.003 μB per formula unit.", "The remaining notes are on the crystal's structure and ground state.", "The magnetic order is undecided, since the lowest states are too close to rank with confidence. DFT often gives a metal weak moments that the real one lacks, so this one's may not be real."]}, "run_times": {"this_property": ["r²SCAN relaxation in a fixed cell, 3 runs (9 atoms, 1,024 k-points, spin-polarised, 3 steps): 10 to 12 s each on 16 vCPUs (AMD EPYC), summing to 33 s."]}}